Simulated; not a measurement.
{"step": "CH3CH2CHC* → CH3CHCHC* + H*", "face": "Al₃Sc(111)", "about": "Part of a network of reactions for the thermal atomic layer deposition of Al3Sc on itself. The slab was cut from the crystal at rev-vdW-DF2's lattice (a = 4.094 Å), and is 7.3 Å thick, with its lowest 50% of atoms held and Al and Sc outermost. In rev-vdW-DF2 it had the lowest surface energy of 9 endings of 5 low-index faces that aren't polar, each in its smallest cell, at chemical potentials midway between those of the film's equilibria with its two neighbouring solids. In rev-vdW-DF2's tests of this slab with Cl, CO and an adatom, a finer k-mesh than the energies' moved an energy of adsorption by up to 0.03 eV (2.3%), a wider cell (where the site was the same) by 0.04 eV (2.8%), and more held layers by 0.11 eV (7.6%), where the percentages are of those energies' mean size.", "method": "Plane-wave PAW DFT in our DFT code. rev-vdW-DF2 made the structures and vibrations, from starts that learned potentials proposed, and r²SCAN+rVV10, optB88-vdW and RPBE are single points on those structures. optB88-vdW is close kin to rev-vdW-DF2, so their agreement shows little, and RPBE has no dispersion, so it binds large fragments too weakly. A star marks what is adsorbed. Each fragment is alone in its cell on a clean face, where a film that grows is crowded and rough. Energies are electronic, with no zero-point energy unless they say so. The slab is Al48Sc16, with its lowest 32 atoms held, in a cell of 1.16 nm² by 25 Å, with a dipole correction. Its k-mesh is 2×2 shifted for structures and 3×3 shifted for energies, which are extrapolated from a Gaussian smearing of 0.2 eV. Each energy had a search for lower electronic states. rev-vdW-DF2's also tested for a magnet, and the other methods have spin only where it found one. Wavenumbers are with the slab held still, so by the reduced mass the stretch of a bond to one of its atoms is too low, by up to about half where that atom is much the lighter. Reactants and products are each at their lowest found, and apart, from runs that aren't among those timed here. Atoms count as bonded within 1.22 times the sum of their covalent radii plus 0.1 Å, and hollows of different stacking aren't told apart.", "search": "The learned potential PET-MAD began 18 scans and 40 guesses with the bonds half made, and refined the lowest, which it also tried at 24 other places. Another learned potential climbed from 32 copies of the lowest tops. DFT tried 3 of the lowest paths, and a lower one may exist. Moves between sites and conformers are taken to be faster than the step. One calculator jumped between all these structures, which is the likely cause of any warning on its trajectory's energy.", "known_errors": ["Against 15 barriers of small molecules on Ru, Rh, Ir and NiAl, derived from measurements (three are those of functionals that match molecular beams, one of them RPBE), the mean absolute error was 0.41 eV (46% of the mean size) in rev-vdW-DF2, 0.50 (55%) in r²SCAN+rVV10, 0.35 (39%) in optB88-vdW and 0.16 (18%) in RPBE. On average rev-vdW-DF2 put the 7 from the gas 0.56 eV (77%) too low, the 5 splittings on the surface 0.29 eV (31%) too low and the 3 recombinations 0.28 eV (22%) too high. In rev-vdW-DF2, 29 differences between them of over 0.2 eV (0.87 on average) were 58% off, and 86% had the right sign. So rev-vdW-DF2 missed our pass mark (0.2 eV and 25%, with differences under 50% off and 85% right in sign). RPBE met it. Trends between faces are barely tested. No measured case had a halogen, a precursor or a large ligand, or was on Mo or a silicide.", "A random 162 steps were searched again on PET-MAD alone, about three times as hard and from another seed. In rev-vdW-DF2 its top was over 0.1 eV lower (about 14% of a typical barrier) in 24, and that much higher in 11. Only 10 of the lower ones were converged saddles that lead to the products, and those were at most 0.5 eV lower.", "As a test of the program alone, VASP made r²SCAN+rVV10 single points on the same structures for 1099 steps of smaller fragments without spin. Its barriers differed from our DFT code's by a mean 0.004 eV (0.6% of their mean size), and by at most 0.03."], "outcome": "The top is a saddle that was converged on DFT's forces, with a negative curvature along its mode. DFT relaxations from its two sides gave the structures before and after it. Those could stop at 0.05 eV/Å, so either may be a shelf and no true minimum.", "top_above_the_reactants_eV": {"rev-vdW-DF2": 0.61, "r²SCAN+rVV10": 0.67, "optB88-vdW": 0.65, "RPBE": 0.86, "range": "0.25 eV, 36% of their mean size (0.06 eV without RPBE)"}, "reaction_energy_eV": {"rev-vdW-DF2": 0.2, "r²SCAN+rVV10": 0.24, "optB88-vdW": 0.2, "RPBE": 0.42, "range": "0.22 eV, 83% of their mean size (0.04 eV without RPBE)", "signs": "agree"}, "rates": {"about": "By transition-state theory, at kT/h over the highest in free energy of the top and the two sides, with no tunnelling, diffusion or count of equivalent paths. Where two fragments meet, a constant is per site, and is to be multiplied by both coverages. The adsorbate's atoms vibrate harmonically on a rigid slab, with imaginary modes and those under 50 cm⁻¹ raised to that, which understates the entropy of what is loosely bound.", "°C": [200, 300, 400], "forward": {"rev-vdW-DF2_zero_point_change_to_the_top_eV": -0.16, "rev-vdW-DF2_prefactor_over_the_top_at_300_°C_per_s": "1.4e+12", "log10_rate_constant_per_s": {"rev-vdW-DF2": [7.3, 8.2, 8.8], "r²SCAN+rVV10": [6.7, 7.7, 8.4], "optB88-vdW": [6.9, 7.9, 8.5], "RPBE": [4.7, 6.1, 7.0], "range": [2.6, 2.1, 1.8], "range_without_RPBE": [0.6, 0.5, 0.4]}}, "backward": {"rev-vdW-DF2_zero_point_change_to_the_top_eV": -0.01, "rev-vdW-DF2_prefactor_over_the_top_at_300_°C_per_s": "3.4e+12", "log10_rate_constant_per_s": {"rev-vdW-DF2": [8.3, 9.0, 9.6], "r²SCAN+rVV10": [8.1, 8.9, 9.4], "optB88-vdW": [7.8, 8.6, 9.2], "RPBE": [8.0, 8.8, 9.4], "range": [0.5, 0.4, 0.4], "range_without_RPBE": [0.5, 0.4, 0.4]}}}, "in_rev-vdW-DF2": {"apart": {"CH3CH2CHC*": "C to 2 Al and 1 Sc", "CH3CHCHC*": "C to 2 Al and 1 Sc; C to 1 Sc (×2)", "H*": "H to 2 Al and 1 Sc"}, "along_the_path": {"before": {"eV_against_the_top_on_the_structures_mesh": -0.51, "parting_C4–H5_Å": 1.11, "bonded": "C to 2 Al and 1 Sc"}, "top": {"eV_against_the_top_on_the_structures_mesh": 0.0, "parting_C4–H5_Å": 1.6, "bonded": "C to 2 Al and 1 Sc; C to 1 Sc (×2); H to 1 Al and 1 Sc"}, "after": {"eV_against_the_top_on_the_structures_mesh": -0.22, "parting_C4–H5_Å": 2.52, "bonded": "C to 2 Al and 1 Sc; C to 1 Sc; H to 2 Al and 1 Sc"}}, "at_the_top": {"bonds_to_the_slab_Å": {"C1–Al(s)": [1.98, 2.01], "C1–Sc(s)": [2.27], "C2–Sc(s)": [2.39], "C4–Sc(s)": [2.63], "H5–Al(s)": [1.93], "H5–Sc(s)": [1.98]}, "own_bonds_Å": {"C1–C2": 1.41, "C2–C4": 1.42, "C4–C7": 1.51}, "bader_charge_e": -2.19, "bader_charges_e": {"C1": -1.57, "C2": -0.12, "C4": -0.1, "C7": 0.04}, "work_function_eV": {"clean": 4.43, "with_it": 4.14}, "d_band_centre_of_the_bonded_atoms_when_clean_eV": 1.95, "largest_move_of_a_slab_atom_Å": 0.24, "wavenumbers_cm-1": "867i 68 125 172 226 253 292 344 441 455 618 653 842 909 993 1072 1090 1162 1234 1273 1346 1362 1416 1433 1447 2934 2945 2984 2995 3011", "structure_Å": "C1 0.00 0.00 1.23; C2 0.97 -0.39 2.18; H3 1.61 0.39 2.63; C4 1.34 -1.72 2.48; H5 2.12 -2.41 1.26; H6 0.54 -2.47 2.40; C7 2.37 -2.00 3.55; H8 3.20 -1.28 3.49; H9 1.92 -1.92 4.55; H10 2.80 -3.01 3.46; Sc(s) 1.57 -1.03 -0.05; Al(s) -1.38 -0.96 0.14; Al(s) 0.07 1.64 0.12; Al(s) 3.06 -3.47 -0.04"}}, "run_times": ["a search for a fragment's poses with the learned potential PET-MAD (74 atoms): 736 s on 16 vCPUs (AMD EPYC).", "a search for a step's saddles with the learned potential PET-MAD (74 atoms): 481 s on 16 vCPUs (AMD EPYC).", "rev-vdW-DF2 search for a saddle and its ends in our DFT code, with the learned potential PET-MAD choosing the steps (74 atoms): 677 s on 16 vCPUs (AMD EPYC).", "rev-vdW-DF2 relaxation of a slab in our DFT code (64 atoms): 17 s on 16 vCPUs (AMD EPYC).", "rev-vdW-DF2 single point on a slab in our DFT code, with a search for lower electronic states, 3 runs (64 to 74 atoms): 14 to 194 s each on 16 vCPUs (AMD EPYC).", "r²SCAN+rVV10 single point on a slab in our DFT code, with a search for lower electronic states, 2 runs (64 to 74 atoms): 59 to 170 s each on 16 vCPUs (AMD EPYC, Intel Xeon).", "optB88-vdW single point on a slab in our DFT code, with a search for lower electronic states, 2 runs (64 to 74 atoms): 23 to 40 s each on 16 vCPUs (AMD EPYC).", "RPBE single point on a slab in our DFT code, with a search for lower electronic states, 2 runs (64 to 74 atoms): 12 to 30 s each on 16 vCPUs (AMD EPYC).", "searches for saddles and their ends with a learned potential, and not DFT (74 atoms): 16 s on one shared H100.", "rev-vdW-DF2 force constants of an adsorbate by finite differences in our DFT code, 2 runs (74 atoms): 288 to 376 s each on 16 vCPUs (AMD EPYC)."]}